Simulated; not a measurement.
{"formula": "BeH2Br2", "space_group": "C2/c", "property": "effective masses", "method": {"name": "r²SCAN+rVV10 without spin–orbit coupling or phonons, as the bare bands' conductivity masses, averaged over each edge's carriers at 300 K", "program": "The DFT code and BoltzTraP2 26.3.1", "known_error": "In our tests against HSE06 with spin–orbit coupling, r²SCAN's mean masses were 8% off for the electrons of 12 semiconductors and 13% off for the holes of nine, which were mostly too light."}, "notes": ["A carrier's mass is the harmonic mean over directions.", "The distance to the next band is the least at one k-point, among the states within 0.1 eV of the edge.", "Values are capped at 50 mₑ. A heavier mass is only rough, and the interpolation's noise can make it far too light.", "Coordinates of k are in the reciprocal axes of the conventional cell.", "The remaining notes are on the crystal's structure and ground state.", "The crystal's structure is within 0.1 Å of space group P4_2/mmc.", "The gap in r²SCAN+rVV10 is typically 20 to 30% too narrow, by our tests."], "caution": "Some of these results are doubtful; see the notes after them.", "structure": {"cell": {"a": 5.033, "b": 5.032, "c": 14.566, "beta": 90.08}, "sites": [["Be", "4e", 0, 0.0009, 0.25], ["H", "8f", 0.1983, 0.3024, 0.9975], ["Br", "8f", 0.2496, 0.249, 0.6601]], "relaxed_in": "r²SCAN+rVV10", "starting_structure": "a calculated one from the Alexandria database"}, "values": {"electron_mass_mₑ": 0.52, "electron_masses_by_direction_mₑ": {"along a": 0.35, "along b": 0.35, "along c": "over 50"}, "electron_mass_within_layers_mₑ": 0.35, "electron_density_of_states_mass_mₑ": 1.4, "effective_density_of_conduction_states_at_300_K_per_cm3": 4.1e+19, "conduction_bottom_at": "zone-boundary point k = (0, 0, 0.5)", "distance_to_the_next_conduction_band_eV": 0.0, "hole_mass_mₑ": 1.3, "hole_masses_by_direction_mₑ": {"along a": 0.89, "along b": 0.89, "along c": "over 50"}, "hole_mass_within_layers_mₑ": 0.89, "hole_density_of_states_mass_mₑ": 6.8, "effective_density_of_valence_states_at_300_K_per_cm3": 4.5e+20, "valence_top_at": "zone-boundary point k = (0.5, 0.5, 0)", "distance_to_the_next_valence_band_eV": 0.01}, "ground_state": {"method": "r²SCAN+rVV10", "program": "dft", "energy_above_hull_meV_per_atom": 19, "magnetic_order": "none"}, "notes_on_the_results": {"notes": ["Electrons, whose edge lies at the zone-boundary point k = (0, 0, 0.5): 0.35 mₑ along a, 0.35 along b and 64 along c, with a harmonic mean of 0.52. Within the layers the harmonic mean is 0.35. Their density-of-states mass, with all bands and valleys, is 1.39 mₑ. Two bands meet at the edge, to within 5 meV.", "Holes, whose edge lies at the zone-boundary point k = (0.5, 0.5, 0): 0.89 mₑ along a, 0.89 along b and 16000 along c, with a harmonic mean of 1.33. Within the layers the harmonic mean is 0.89. Their density-of-states mass, with all bands and valleys, is 6.84 mₑ. At the edge's own wavevector, the next band lies 0.01 eV lower. Among the states within 0.1 eV of the edge, that vertical distance is no smaller.", "HSE06 puts the conduction bottom at Γ, so the electrons' masses may differ from these."]}, "run_times": {"this_property": ["r²SCAN+rVV10 single point with band energies, 5 runs (10 atoms, 50 k-points): from 5 s (bands at 78 k-points) to 15 s (bands at 265 k-points) on 16 vCPUs, summing to 51 s.", "r²SCAN+rVV10 single point with band energies, 2 runs (10 atoms, 50 k-points): 7 s (bands at 27 k-points) and 7 s (bands at 2 k-points) on 4 vCPUs (Intel Xeon).", "BoltzTraP2, band interpolation and Boltzmann transport (10 atoms, 6 bands, 592 irreducible k-points): 23 s on 4 vCPUs (AMD EPYC).", "Together these used 16 vCPU-minutes."]}}